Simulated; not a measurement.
{"formula": "MgWO4", "space_group": "P2/c", "property": "how the gap and the moments change with volume and pressure", "method": {"name": "a calculation under pressure, starting from the crystal as relaxed in rev-vdW-DF2", "program": "VASP 6.6.1", "run_in": "rev-vdW-DF2", "as_run": ["VASP calculated the response to pressure, in rev-vdW-DF2."], "in_general": "The crystal is held at 2% less and more volume, or 1% if its gap is narrow, with its shape and atoms relaxed, in the ground state's own method and magnetic order. The gap is that method's own, and not a hybrid's. No slope counts where the two sides differ widely, as when another band edge or spin state takes over. Our DFT code or VASP gives each cell's forces, stress, moments and levels. Our DFT code relaxes the atoms, and our own scripts do so for VASP, whose stress they correct for its cutoff. They also choose the cells and take differences."}, "structure": {"cell": {"a": 4.702, "b": 5.712, "c": 4.948, "beta": 90.52}, "sites": [["Mg", "2e", 0, 0.1713, 0.25], ["W", "2f", 0.5, 0.6815, 0.25], ["O", "4g", 0.2424, 0.1227, 0.5996], ["O", "4g", 0.2835, 0.3928, 0.0642]], "relaxed_in": "rev-vdW-DF2", "starting_structure": "a measured one from the Crystallography Open Database"}, "values": {"gap's_slope_with_the_logarithm_of_the_volume_in_eV": -0.9, "gap's_slope_with_pressure_in_meV_per_GPa": 6.4, "least_direct_gap's_slope_with_the_logarithm_of_the_volume_in_eV": -1.13, "growth_of_the_moments_for_1%_more_volume_in_%": null, "bulk_modulus_under_hydrostatic_pressure_in_GPa": 140}, "notes_on_the_results": {"notes": ["VASP calculated the response to pressure, in rev-vdW-DF2.", "Under pressure: with 2% less and more volume (steps of 0.02 in ln V), and the shape and atoms relaxed, the pressure changes by +2.95 and −2.66 GPa, which is a bulk modulus of 140 GPa. Each 1% of volume changes a by 0.37%, b by 0.37% and c by 0.26%.", "The rev-vdW-DF2 gap changes by +18 meV when squeezed and by −18 meV when stretched, so dE/d ln V is −0.90 eV and dE/dP is 6.4 meV per GPa.", "The least direct gap changes by +22 meV when squeezed and by −23 meV when stretched, so its dE/d ln V is −1.13 eV and its dE/dP is 8.0 meV per GPa."]}, "run_times": {"this_calculation": ["The learned potential PET-OMat, finite-difference Hessian to precondition DFT's relaxation, 7 runs (12 atoms): 10 to 11 s each on 4 vCPUs (AMD EPYC), summing to 74 s.", "VASP, rev-vdW-DF2 relaxation in a fixed cell, 7 runs (12 atoms, 300 k-points): from 4.5 min (3 steps) to 8.2 min (4 steps) on 16 vCPUs (AMD EPYC), summing to 40 min.", "VASP, rev-vdW-DF2 single point with band energies, 3 runs (12 atoms, 72 k-points, bands at 97 k-points): 1.8 to 2.6 min each on 16 vCPUs, summing to 6.2 min.", "Together these used 13 vCPU-hours."]}}